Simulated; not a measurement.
{"formula": "TeS7Br2", "space_group": "Pnma", "property": "band gap", "method": {"name": "HSE06, without phonons or spin–orbit coupling, but for the values that name the coupling", "program": "dft", "known_error": ""}, "notes": ["HSE06's band edges were sought on its k-mesh, at points where the ground state's bands lie at or near their edges, and where its own levels pointed to a narrower gap. So a place that symmetry doesn't fix is usually taken from those bands, and is only rough.", "The change that spin–orbit coupling makes to the gap is from HSE06 made self-consistent with it.", "Coordinates of k are in the reciprocal axes of the conventional cell."], "caution": "The crystal's structure or ground state is in some doubt; see the notes after the results.", "structure": {"cell": {"a": 9.39, "b": 8.853, "c": 13.443}, "sites": [["Te", "4c", 0.1888, 0.25, 0.0947], ["S", "4c", 0.2399, 0.25, 0.7287], ["S", "8d", 0.1491, 0.5652, 0.2792], ["S", "8d", 0.1725, 0.535, 0.5234], ["S", "8d", 0.2391, 0.5354, 0.8955], ["Br", "4c", 0.0011, 0.25, 0.9546], ["Br", "4c", 0.4254, 0.25, 0.2107]], "relaxed_in": "r²SCAN+rVV10", "starting_structure": "a calculated one from the Materials Project"}, "values": {"band_gap_eV": 2.93, "gap_type": "indirect, but nearly direct", "valence_top_at": "near k = (0.33, 0, 0)", "conduction_bottom_at": "near k = (0.07, 0, 0.22)", "least_direct_gap_eV": 2.94, "least_direct_gap_at": "near k = (0.33, 0, 0)", "band_gap_with_spin_orbit_eV": 2.85, "least_direct_gap_with_spin_orbit_eV": 2.87}, "ground_state": {"method": "r²SCAN+rVV10", "program": "dft", "energy_above_hull_meV_per_atom": 0, "band_gap_eV": 2.29, "band_gap_with_spin_orbit_eV": 2.24, "magnetic_order": "none"}, "notes_on_the_results": {"notes": ["At their nearest, the two edges' k-points lie 0.21 Å⁻¹ apart.", "The remaining notes are on the crystal's structure and ground state.", "Learned potentials relaxed some other structures of this formula and put them higher, and DFT didn't calculate them, so one may still be lower."]}, "run_times": {"this_property": ["HSE06 single point with band energies, 2 runs (40 atoms, 4 k-points): 36 s (bands at 6 k-points) and 43 s (bands at 3 k-points) on 32 vCPUs (Intel Xeon).", "HSE06+SOC single point with band energies (40 atoms, 4 k-points, bands at 3 k-points): 3.1 min on 32 vCPUs (Intel Xeon).", "Together these used 2.4 vCPU-hours."]}}